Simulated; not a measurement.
{"formula": "(NH4)2SrFe(CN)6", "space_group": "P2_1/c", "property": "large polarons", "method": {"name": "r²SCAN+rVV10, by Fröhlich's model and Feynman's solution of it, from the band masses, the Born charges and the vibrations at Γ, with the response to a field in r²SCAN", "program": "dft", "known_error": "In our tests on six simple semiconductors and halides, the electrons' coupling lay within 20% of the value that follows from measurements in five (listed by Devreese, arXiv:cond-mat/0004497) and was half of it in CuCl (whose measured phonon we took from memory), and holes, edges of d or f bands and compounds of Pb, Bi or Po weren't tested."}, "notes": ["Masses are in electron masses, at the polar phonons' energy from each band edge, and α is the Fröhlich coupling. The model leaves out short-range forces, which can trap a carrier whatever its α.", "Here k is in the reciprocal vectors of the cell that is given.", "The remaining notes are on the crystal's structure and ground state.", "The gap in r²SCAN+rVV10 is typically 20 to 30% too narrow, by our tests."], "structure": {"cell": {"a": 7.386, "b": 7.401, "c": 13.087, "beta": 124.45}, "sites": [["Sr", "2a", 0, 0, 0], ["Fe", "2d", 0.5, 0, 0.5], ["C", "4e", 0.2775, 0.0268, 0.3326], ["C", "4e", 0.305, 0.6179, 0.0265], ["C", "4e", 0.4167, 0.2207, 0.5322], ["N", "4e", 0.1352, 0.0502, 0.2281], ["N", "4e", 0.1843, 0.6867, 0.0458], ["N", "4e", 0.238, 0.0369, 0.7499], ["N", "4e", 0.3627, 0.1423, 0.0523], ["H", "4e", 0.1174, 0.0003, 0.7627], ["H", "4e", 0.2075, 0.5255, 0.171], ["H", "4e", 0.2333, 0.1748, 0.7408], ["H", "4e", 0.389, -0.0058, 0.8254]], "relaxed_in": "r²SCAN+rVV10", "starting_structure": "a measured one from the Crystallography Open Database"}, "values": {"electron_frohlich_coupling": null, "electron_polaron_binding_meV": null, "electron_polaron_mass_m_e": null, "hole_frohlich_coupling": 11.8, "hole_polaron_binding_meV": null, "hole_polaron_mass_m_e": null, "mean_longitudinal_polar_phonon_meV": 37}, "ground_state": {"method": "r²SCAN+rVV10", "program": "dft", "energy_above_hull_meV_per_atom": 107, "magnetic_order": "none"}, "notes_on_the_results": {"notes": ["ε∞ is 2.74 and ε₀ is 5.79, and 1/ε∞ − 1/ε₀, as a mean over directions, is 0.193. The longitudinal polar modes that screen most lie between 15 and 180 meV. One mean stands for them only roughly.", "Electrons, at Γ: the conductivity mass is 6.2, and α uses ⟨√m⟩² = 6.2. Summed over the polar modes, α is 9.99, and with a mean phonon of 37 meV the length √(ħ/2mω) is 4.1 Å. The polaron is bound by 500 meV, and its mass is 920. With the band's anisotropy, the coupling adds to the polaron's mass, to first order, as α = 12.06 would in a round band. By direction and band, the masses run from about 2.9 to 22 or more, so one mass stands for them only roughly. The polaron's binding and mass are unsure, since so strongly coupled a carrier may well trap itself and hop, which a large polaron's model doesn't describe. Many carriers would lie further from the edge than the band was followed, so the conductivity mass and the polaron's mass are rough. None of these numbers for the electrons counts as a value, since in r²SCAN+rVV10 another valley at a point near k = (0.48, 0.19, 0.01), or a flat stretch of the band, lies within 0.05 eV of their edge, and the model leaves that out.", "Holes, at the zone-boundary point k = (0.5, 0.5, −0.5): the conductivity mass is 9.8, and α uses ⟨√m⟩² = 8.5, over 2 bands. Summed over the polar modes, α is 11.82, and with a mean phonon of 37 meV the length √(ħ/2mω) is 3.5 Å. The polaron is bound by 651 meV, and its mass is 3000. With the band's anisotropy, the coupling adds to the polaron's mass, to first order, as α = 13.02 would in a round band. The bands' mixing, which is left out, would make the polaron heavier. By direction and band, the masses run from about 3.0 to 25 or more, so one mass stands for them only roughly. The polaron's binding and mass count as no value, since so strongly coupled a carrier may well trap itself and hop, which a large polaron's model doesn't describe. Another valley at Γ, 0.06 eV further from the gap, is left out.", "Each band within 0.12 eV of an edge is calculated out to 0.4 Å⁻¹ from it, and interpolated smoothly between the calculated directions. The conductivity mass is from the carriers' mean squared speed in those bands, by Boltzmann's weights. Their kT is set to two fifths of the phonons' energy, so that a parabolic band's current would be carried at that energy.", "For the coupling and the range of masses, a band is taken as a parabola in each direction, which understates α and the polaron's mass where it flattens further out. Where it doesn't reach the phonons' energy, the parabola is fitted where it comes nearest to that, and is rough. In the coupling, a split-off band counts by its Boltzmann factor at 300 K, or is left out if it's over 0.04 eV away and flat in some direction. A polaron's mass is the conductivity mass times the factor that Feynman's whole solution gives for the ellipsoid that best fits its band."]}, "run_times": {"this_property": ["r²SCAN+rVV10 finite-difference Γ-point phonons with their ground state (48 atoms, 18 k-points): 10 min on 16 vCPUs (Intel Xeon).", "r²SCAN DFPT permittivity and Born charges with their ground state (48 atoms, 18 k-points, further k-points of its own for the field's response): 26 s on 16 vCPUs (Intel Xeon).", "r²SCAN+rVV10 single point with band energies, 6 runs (48 atoms, 18 k-points): from 6 s (bands at 15 k-points) to 28 s (bands at 5 k-points) on 16 vCPUs, summing to 89 s.", "Together these used 3.2 vCPU-hours."]}}